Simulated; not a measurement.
{"formula": "ZnH2Se2O8", "space_group": "P2_1/c", "property": "spin–orbit splittings at the band edges", "method": {"name": "r²SCAN with spin–orbit coupling", "program": "dft", "known_error": "In our tests on 11 semiconductors with no atom heavier than tellurium, r²SCAN's split-off energies were typically 5% under the measured ones (in Carrier and Wei, arXiv:cond-mat/0403409), while its gaps are usually too narrow, and its spin splittings have had only one test against measurement (Sakano et al., arXiv:1205.3005)."}, "notes": ["The bands, and so the gap, were made self-consistent with spin–orbit coupling, with no atom moved.", "The crystal has an inversion, which with time reversal keeps every level twofold, so no band's spins are split.", "The remaining notes are on the crystal's structure and ground state.", "The gap in r²SCAN is typically 20 to 30% too narrow, by our tests."], "structure": {"cell": {"a": 5.053, "b": 8.673, "c": 8.266, "beta": 118.89}, "sites": [["Zn", "2a", 0, 0, 0], ["H", "4e", 0.4277, 0.0092, 0.6429], ["Se", "4e", 0.3305, 0.6833, 0.2852], ["O", "4e", 0.0388, 0.6347, 0.3068], ["O", "4e", 0.3086, 0.5883, 0.0965], ["O", "4e", 0.3138, 0.6353, 0.7253], ["O", "4e", 0.3474, 0.1442, 0.0333]], "relaxed_in": "r²SCAN", "starting_structure": "a measured one from the Crystallography Open Database"}, "values": {"r²SCAN_gap_without_the_coupling_eV": 3.79, "r²SCAN_gap_with_the_coupling_eV": 3.79, "valence_top_at": "Γ", "conduction_bottom_at": "Γ", "valence_spin_splitting_meV": 0, "valence_spin_splitting_coefficient_α_eV_Å": 0, "conduction_spin_splitting_meV": 0, "conduction_spin_splitting_coefficient_α_eV_Å": 0}, "ground_state": {"method": "r²SCAN", "program": "dft", "energy_above_hull_meV_per_atom": 15, "magnetic_order": "none"}, "notes_on_the_results": {"notes": ["Without the coupling, neither edge is a threefold level that lies clear of the other bands, so no split-off energy is given."]}, "run_times": {"this_property": ["r²SCAN+SOC single point with band energies (26 atoms, 36 k-points, with a search for the band edges over many further k-points): 37 s on 16 vCPUs (AMD EPYC)."]}}